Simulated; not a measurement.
{"material": "YPt₂ on Si(111)", "family": "metallic compounds on silicon and germanium", "design": {"semiconductor": "Si", "face": "(111)", "contact": "YPt2"}, "name": "YPt₂ on Si(111)", "semiconductor": "Si", "semiconductor_face": "(111)", "contact": "YPt2", "contact_structure": "relaxed from COD 2310882", "contact_space_group": "Fd-3m", "spin": "none, so any magnetic order is left out", "terminating_element": null, "segregated_element": null, "method": "Periodic cells of alternating semiconductor and contact, each with two interfaces and its own orientation of the contact, which takes the strain. The learned potential PET-MAD chose each cell's endings and arrangement. Our DFT code then relaxed all but the semiconductor's middle in r²SCAN (PAW, 480 eV). A barrier joins r²SCAN's Fermi level to the bulk's HSE06 band edges through the electrostatic potential in that middle, with spin–orbit coupling in the valence edge. It and the interface energy are means of the cell's two interfaces. The interface energy is against the bulk semiconductor and the strained contact, whose strain energy is the learned potential's, at the chemical potentials given, which are in the middle of any range that is left free, and against the pure element for any added atoms. That with no reservoir has each cell at the potentials that favour it least, of those that the two crystals allow. A relaxation has settled once its forces are under 0.12 eV/Å and the next step promises under 0.03 eV, or once they are under 0.35 eV/Å and two steps have gained under 0.03 eV.", "check_against_measurements": {"summary": "This method failed its comparison with measurements on such contacts. Against published barriers of 12 compound contacts on Si and Ge, half of them sputtered nitrides and most with one reading, it was 0.30 eV off (root mean square). The difference between two contacts was 0.36 eV off, which is worse than the 0.26 eV of predicting none, and had the right sign in only 7 of 18 pairs that differ by 0.2 eV or more. Three of the nitrides, including the worst miss, had an amorphous layer at the interface, which the calculation lacks, but it fails without them too. SiGe and interface energies are unchecked. So these values are this method's, and aren't known to be a real contact's.", "properties": {}}, "notes": ["every interface is clean and at 0 K; the search lets the outer 3 to 4 Å of each crystal mix, which for a reactive metal can take up most or all of the contact, as that may be only 11 Å thick", "the search is short and can miss the lowest arrangement, and the barriers have no image lowering or band bending", "the k-mesh is shifted to leave out the zone's centre, so states at a band's very edge aren't sampled; a negative barrier means that the Fermi level lies in the band, and its size is rough", "VASP supplied the band edges' small steps from the k-mesh to the true extrema, and the spin–orbit shift"], "caution": "Some of these results are doubtful; see the notes after them.", "electron_barrier_eV": 0.56, "hole_barrier_eV": 0.56, "hse06_band_gap_eV": 1.12, "interface_energy_J_per_m2": -0.77, "interface_energy_with_no_reservoir_J_per_m2": -0.32, "values_are": "means over the cells", "cells_without_a_result": 0, "barrier_standard_error_eV": 0.1, "barrier_standard_error_is": "from the 0.14 eV by which such a contact's cells usually scatter", "chemical_potentials_against_the_elements_eV": {"Si": 0.0, "Y": -1.78, "Pt": -0.89}, "cells": [{"contact_face": "(111)", "contact_strains_percent": [6.7, 6.7], "area_angstrom2": 115.3, "formula": "Pt60Si144Y26", "electron_barrier_eV": 0.56, "hole_barrier_eV": 0.56, "interface_energy_J_per_m2": -0.49, "depth_of_the_deepest_atom_whose_bonding_differs_from_the_bulks_angstrom": 3.9, "k_mesh": [4, 4, 1], "largest_force_eV_per_angstrom": 0.069, "relaxation_settled": true, "thickest_mixed_layer_angstrom": 4.2, "contact_atoms": 86, "contact_atoms_over_3.6_angstrom_from_the_semiconductors": 34, "structure_from_the_learned_potential": {"lattice_angstrom": [[11.539, 0.0, 0.0], [-5.77, 9.993, 0.0], [1.446, 1.925, 39.081]], "species": ["Y", "Y", "Y", "Y", "Si", "Pt", "Pt", "Pt", "Y", "Y", "Y", "Y", "Pt", "Pt", "Pt", "Pt", "Pt", "Si", "Si", "Si", "Si", "Si", "Si", "Pt", "Pt", "Y", "Si", "Pt", "Pt", "Pt", "Pt", "Si", "Pt", "Si", "Si", "Si", "Si", "Si", "Si", "Si", "Si", "Si", "Si", "Si", "Si", "Si", "Si", "Si", "Si", "Si", "Si", "Si", "Si", "Si", "Si", "Si", "Si", "Si", "Si", "Si", "Si", "Si", "Si", "Si", "Si", "Si", "Si", "Si", "Si", "Si", "Si", "Si", "Si", "Si", "Si", "Si", "Si", "Si", "Si", "Si", "Si", "Si", "Si", "Si", "Si", "Si", "Si", "Si", "Si", "Si", "Si", "Si", "Si", "Si", "Si", "Si", "Si", "Si", "Si", "Si", "Si", "Si", "Si", "Si", "Si", "Si", "Si", "Si", "Si", "Si", "Si", "Si", "Si", "Si", "Si", "Si", "Si", "Si", "Si", "Si", "Si", "Si", "Si", "Si", "Si", "Si", "Si", "Si", "Si", "Si", "Si", "Si", "Si", "Si", "Si", "Si", "Si", "Si", "Si", "Si", "Si", "Si", "Si", "Si", "Si", "Si", "Si", "Si", "Si", "Si", "Si", "Si", "Si", "Si", "Si", "Si", "Si", "Si", "Si", "Pt", "Si", "Y", "Si", "Y", "Pt", "Pt", "Pt", "Pt", "Si", "Si", "Pt", "Pt", "Si", "Si", "Si", "Pt", "Si", "Pt", "Pt", "Si", "Pt", "Pt", "Pt", "Y", "Y", "Y", "Pt", "Pt", "Pt", "Y", "Pt", "Y", "Y", "Y", "Pt", "Pt", "Pt", "Pt", "Pt", "Pt", "Pt", "Pt", "Pt", "Pt", "Pt", "Pt", "Y", "Y", "Y", "Y", "Pt", "Pt", "Pt", "Pt", "Y", "Y", "Y", "Y", "Pt", "Pt", "Pt", "Pt", "Pt", "Pt", "Pt", "Pt", "Pt", "Pt", "Pt", "Pt"], "cartesian_positions_angstrom": [[-4.805, 9.403, -13.674], [4.969, 4.096, -14.652], [1.001, 8.979, -14.089], [-1.24, 4.247, -14.078], [4.22, 6.977, -14.03], [0.921, 2.341, -13.357], [-1.107, 7.025, -13.009], [6.694, 1.887, -13.174], [1.751, 5.419, -13.238], [7.489, 5.997, -12.905], [9.511, 1.035, -13.108], [3.958, 0.886, -12.882], [-3.565, 9.582, -10.945], [3.18, 3.386, -11.812], [8.517, 3.512, -11.976], [4.716, 5.64, -12.094], [3.069, 8.037, -12.203], [0.487, 3.349, -11.328], [5.708, 3.45, -11.46], [0.735, 7.591, -11.416], [0.893, 10.529, -11.148], [-1.473, 5.312, -11.27], [2.289, 1.902, -10.223], [-2.896, 7.042, -10.57], [-0.014, 1.054, -10.68], [5.61, 7.948, -10.419], [3.023, 6.303, -10.454], [0.763, 5.481, -10.282], [3.058, 10.198, -10.369], [6.848, 4.98, -10.003], [-0.945, 9.044, -10.766], [9.634, 2.454, -10.224], [4.814, 1.726, -9.946], [5.714, 3.449, -8.514], [0.108, 6.591, -8.266], [-3.827, 6.719, -8.372], [1.995, 3.192, -8.21], [1.967, 10.034, -8.266], [5.749, 10.166, -8.374], [3.888, -0.109, -8.459], [3.784, 6.68, -8.208], [9.634, 3.31, -8.083], [-1.847, 7.709, -7.514], [7.681, 4.464, -7.541], [5.782, 1.137, -7.576], [0.08, 4.371, -7.473], [1.994, 0.973, -7.417], [5.772, 7.858, -7.506], [3.856, 4.438, -7.467], [1.912, 7.831, -7.425], [9.612, 1.097, -7.375], [7.693, 4.442, -5.104], [5.77, 7.773, -5.104], [9.616, 1.11, -5.104], [0.0, 4.442, -5.104], [-1.923, 7.773, -5.104], [1.923, 1.11, -5.104], [3.846, 4.442, -5.104], [1.923, 7.773, -5.104], [5.77, 1.11, -5.104], [-1.923, 5.552, -4.318], [-3.846, 8.883, -4.318], [0.0, 2.221, -4.318], [1.923, 5.552, -4.318], [0.0, 8.883, -4.318], [3.846, 2.221, -4.318], [5.77, 5.552, -4.318], [3.846, 8.883, -4.318], [7.693, 2.221, -4.318], [-1.923, 5.552, -1.963], [-3.846, 8.883, -1.963], [0.0, 2.221, -1.963], [1.923, 5.552, -1.963], [0.0, 8.883, -1.963], [3.846, 2.221, -1.963], [5.77, 5.552, -1.963], [3.846, 8.883, -1.963], [7.693, 2.221, -1.963], [0.0, 6.662, -1.178], [-1.923, 9.993, -1.178], [1.923, 3.331, -1.178], [3.846, 6.662, -1.178], [1.923, 9.993, -1.178], [5.77, 3.331, -1.178], [-3.846, 6.662, -1.178], [0.0, 0.0, -1.178], [-1.923, 3.331, -1.178], [0.0, 6.662, 1.178], [-1.923, 9.993, 1.178], [1.923, 3.331, 1.178], [3.846, 6.662, 1.178], [1.923, 9.993, 1.178], [5.77, 3.331, 1.178], [-3.846, 6.662, 1.178], [5.77, 9.993, 1.178], [-1.923, 3.331, 1.178], [1.923, 7.773, 1.963], [5.77, 1.11, 1.963], [3.846, 4.442, 1.963], [5.77, 7.773, 1.963], [9.616, 1.11, 1.963], [7.693, 4.442, 1.963], [-1.923, 7.773, 1.963], [1.923, 1.11, 1.963], [0.0, 4.442, 1.963], [1.923, 7.773, 4.318], [5.77, 1.11, 4.318], [3.846, 4.442, 4.318], [5.77, 7.773, 4.318], [9.616, 1.11, 4.318], [7.693, 4.442, 4.318], [-1.923, 7.773, 4.318], [1.923, 1.11, 4.318], [0.0, 4.442, 4.318], [3.846, 8.883, 5.104], [7.693, 2.221, 5.104], [5.77, 5.552, 5.104], [-3.846, 8.883, 5.104], [0.0, 2.221, 5.104], [-1.923, 5.552, 5.104], [0.0, 8.883, 5.104], [3.846, 2.221, 5.104], [1.923, 5.552, 5.104], [7.67, 2.25, 7.427], [3.843, 2.225, 7.455], [5.802, 5.577, 7.476], [-0.02, 8.85, 7.453], [0.001, 2.177, 7.464], [1.929, 5.527, 7.465], [-3.886, 8.886, 7.48], [-1.961, 5.559, 7.467], [3.849, 8.877, 7.483], [-1.922, 3.314, 8.167], [-1.938, 9.981, 8.192], [7.67, 0.028, 8.145], [5.758, 3.357, 8.24], [1.909, 3.306, 8.248], [-0.012, 6.615, 8.223], [3.866, 6.642, 8.266], [7.694, 6.707, 8.379], [5.741, 9.97, 8.378], [-1.909, 3.329, 10.482], [-1.94, 9.958, 10.52], [7.697, 0.146, 10.474], [5.771, 3.388, 10.591], [1.902, 3.267, 10.6], [0.044, 6.532, 10.564], [3.936, 6.598, 10.633], [-3.825, 6.746, 10.822], [5.724, 9.937, 10.8], [1.912, 7.857, 10.998], [5.69, 1.146, 11.33], [7.756, 4.45, 11.328], [-1.682, 7.812, 11.461], [1.95, 1.065, 11.467], [3.809, 4.313, 11.531], [9.564, 1.187, 11.503], [-0.033, 4.329, 11.485], [5.684, 7.752, 11.853], [1.749, 9.459, 12.867], [4.799, 1.61, 13.479], [2.874, 6.622, 13.373], [8.447, 4.117, 13.539], [-3.441, 8.405, 13.713], [2.36, 1.27, 13.754], [-0.686, 3.917, 13.798], [3.714, 3.807, 13.93], [9.117, 1.614, 13.859], [0.072, 1.678, 13.991], [-0.144, 8.29, 13.706], [5.405, 7.618, 14.364], [6.49, 3.057, 14.486], [1.5, 4.108, 14.67], [4.294, 9.669, 14.867], [5.186, 5.227, 14.987], [7.496, 5.767, 15.025], [6.895, 0.628, 14.905], [-1.296, 9.858, 15.101], [0.422, 6.396, 14.981], [-1.769, 5.494, 15.29], [0.682, 0.162, 15.825], [2.482, 8.308, 15.595], [2.063, 2.671, 16.446], [4.854, 2.345, 16.827], [-0.702, 2.55, 16.816], [-3.389, 7.491, 17.274], [3.024, 0.168, 17.324], [5.584, 5.86, 17.208], [8.147, 1.006, 16.859], [2.621, 5.7, 16.876], [-0.87, 5.59, 17.379], [0.128, 8.539, 17.281], [4.584, 8.81, 17.672], [7.896, 3.986, 17.683], [9.604, 1.401, 19.197], [6.791, 6.4, 19.668], [4.083, 1.298, 19.494], [1.016, 6.364, 19.261], [2.161, 9.09, 19.236], [5.302, 3.946, 19.196], [-3.06, 8.944, 19.821], [-1.018, 3.929, 19.454], [6.839, 1.648, 19.225], [3.855, 6.509, 19.281], [0.747, 0.702, 18.908], [-1.79, 6.529, 19.701], [5.913, 8.779, 21.159], [8.072, 4.245, 21.201], [-0.326, 8.95, 20.969], [1.975, 3.341, 19.268], [5.524, 2.316, 21.5], [2.383, 7.466, 21.338], [-0.135, 2.089, 21.256], [-3.176, 7.142, 21.919], [8.527, 0.627, 21.682], [4.602, 5.209, 21.625], [2.662, 1.155, 21.974], [-0.062, 5.358, 21.788], [6.787, 3.284, 23.599], [4.228, 7.952, 23.324], [1.033, 3.275, 23.53], [-1.312, 8.239, 23.621], [5.412, 0.791, 23.818], [2.522, 5.695, 23.412], [-0.322, 0.821, 23.708], [-2.351, 5.613, 24.03], [3.914, 3.177, 23.686], [1.422, 8.582, 23.549], [-1.917, 2.987, 23.343], [-3.905, 8.997, 23.754]]}, "structure_relaxed_in_r2scan": {"lattice_angstrom": [[11.539, 0.0, 0.0], [-5.77, 9.993, 0.0], [1.508, 1.966, 39.006]], "species": ["Y", "Y", "Y", "Y", "Si", "Pt", "Pt", "Pt", "Y", "Y", "Y", "Y", "Pt", "Pt", "Pt", "Pt", "Pt", "Si", "Si", "Si", "Si", "Si", "Si", "Pt", "Pt", "Y", "Si", "Pt", "Pt", "Pt", "Pt", "Si", "Pt", "Si", "Si", "Si", "Si", "Si", "Si", "Si", "Si", "Si", "Si", "Si", "Si", "Si", "Si", "Si", "Si", "Si", "Si", "Si", "Si", "Si", "Si", "Si", "Si", "Si", "Si", "Si", "Si", "Si", "Si", "Si", "Si", "Si", "Si", "Si", "Si", "Si", "Si", "Si", "Si", "Si", "Si", "Si", "Si", "Si", "Si", "Si", "Si", "Si", "Si", "Si", "Si", "Si", "Si", "Si", "Si", "Si", "Si", "Si", "Si", "Si", "Si", "Si", "Si", "Si", "Si", "Si", "Si", "Si", "Si", "Si", "Si", "Si", "Si", "Si", "Si", "Si", "Si", "Si", "Si", "Si", "Si", "Si", "Si", "Si", "Si", "Si", "Si", "Si", "Si", "Si", "Si", "Si", "Si", "Si", "Si", "Si", "Si", "Si", "Si", "Si", "Si", "Si", "Si", "Si", "Si", "Si", "Si", "Si", "Si", "Si", "Si", "Si", "Si", "Si", "Si", "Si", "Si", "Si", "Si", "Si", "Si", "Si", "Si", "Si", "Si", "Pt", "Si", "Y", "Si", "Y", "Pt", "Pt", "Pt", "Pt", "Si", "Si", "Pt", "Pt", "Si", "Si", "Si", "Pt", "Si", "Pt", "Pt", "Si", "Pt", "Pt", "Pt", "Y", "Y", "Y", "Pt", "Pt", "Pt", "Y", "Pt", "Y", "Y", "Y", "Pt", "Pt", "Pt", "Pt", "Pt", "Pt", "Pt", "Pt", "Pt", "Pt", "Pt", "Pt", "Y", "Y", "Y", "Y", "Pt", "Pt", "Pt", "Pt", "Y", "Y", "Y", "Y", "Pt", "Pt", "Pt", "Pt", "Pt", "Pt", "Pt", "Pt", "Pt", "Pt", "Pt", "Pt"], "cartesian_positions_angstrom": [[-4.863, 9.398, -13.632], [5.042, 4.001, -14.686], [0.984, 8.958, -14.1], [-1.202, 4.313, -14.003], [4.218, 6.913, -14.133], [0.94, 2.353, -13.337], [-1.126, 7.058, -12.925], [6.679, 1.853, -13.133], [1.808, 5.362, -13.206], [7.517, 6.013, -12.923], [9.515, 1.073, -13.155], [3.937, 0.812, -12.875], [-3.593, 9.587, -10.916], [3.286, 3.336, -11.82], [8.5, 3.515, -11.967], [4.723, 5.664, -12.147], [3.105, 8.026, -12.249], [0.518, 3.355, -11.297], [5.718, 3.467, -11.504], [0.808, 7.655, -11.455], [0.83, 10.519, -11.128], [-1.559, 5.312, -11.196], [2.272, 1.904, -10.278], [-2.974, 7.065, -10.557], [-0.045, 1.057, -10.684], [5.547, 7.975, -10.41], [3.028, 6.29, -10.479], [0.7, 5.548, -10.34], [2.991, 10.164, -10.412], [6.812, 4.973, -10.03], [-0.973, 9.014, -10.752], [9.576, 2.4, -10.228], [4.859, 1.743, -9.907], [5.73, 3.455, -8.462], [0.097, 6.596, -8.264], [-3.843, 6.715, -8.351], [2.006, 3.161, -8.215], [1.996, 10.055, -8.275], [5.752, 10.186, -8.347], [3.912, -0.123, -8.44], [3.762, 6.674, -8.228], [9.632, 3.329, -8.101], [-1.853, 7.696, -7.507], [7.684, 4.466, -7.525], [5.803, 1.137, -7.569], [0.086, 4.367, -7.478], [2.004, 0.95, -7.413], [5.758, 7.866, -7.502], [3.849, 4.437, -7.472], [1.903, 7.844, -7.44], [9.617, 1.124, -7.357], [7.693, 4.442, -5.104], [5.77, 7.773, -5.104], [9.616, 1.11, -5.104], [0.0, 4.442, -5.104], [-1.923, 7.773, -5.104], [1.923, 1.11, -5.104], [3.846, 4.442, -5.104], [1.923, 7.773, -5.104], [5.77, 1.11, -5.104], [-1.923, 5.552, -4.318], [-3.846, 8.883, -4.318], [0.0, 2.221, -4.318], [1.923, 5.552, -4.318], [0.0, 8.883, -4.318], [3.846, 2.221, -4.318], [5.77, 5.552, -4.318], [3.846, 8.883, -4.318], [7.693, 2.221, -4.318], [-1.923, 5.552, -1.963], [-3.846, 8.883, -1.963], [0.0, 2.221, -1.963], [1.923, 5.552, -1.963], [0.0, 8.883, -1.963], [3.846, 2.221, -1.963], [5.77, 5.552, -1.963], [3.846, 8.883, -1.963], [7.693, 2.221, -1.963], [0.0, 6.662, -1.178], [-1.923, 9.993, -1.178], [1.923, 3.331, -1.178], [3.846, 6.662, -1.178], [1.923, 9.993, -1.178], [5.77, 3.331, -1.178], [-3.846, 6.662, -1.178], [0.0, 0.0, -1.178], [-1.923, 3.331, -1.178], [0.0, 6.662, 1.178], [-1.923, 9.993, 1.178], [1.923, 3.331, 1.178], [3.846, 6.662, 1.178], [1.923, 9.993, 1.178], [5.77, 3.331, 1.178], [-3.846, 6.662, 1.178], [5.77, 9.993, 1.178], [-1.923, 3.331, 1.178], [1.923, 7.773, 1.963], [5.77, 1.11, 1.963], [3.846, 4.442, 1.963], [5.77, 7.773, 1.963], [9.616, 1.11, 1.963], [7.693, 4.442, 1.963], [-1.923, 7.773, 1.963], [1.923, 1.11, 1.963], [0.0, 4.442, 1.963], [1.923, 7.773, 4.318], [5.77, 1.11, 4.318], [3.846, 4.442, 4.318], [5.77, 7.773, 4.318], [9.616, 1.11, 4.318], [7.693, 4.442, 4.318], [-1.923, 7.773, 4.318], [1.923, 1.11, 4.318], [0.0, 4.442, 4.318], [3.846, 8.883, 5.104], [7.693, 2.221, 5.104], [5.77, 5.552, 5.104], [-3.846, 8.883, 5.104], [0.0, 2.221, 5.104], [-1.923, 5.552, 5.104], [0.0, 8.883, 5.104], [3.846, 2.221, 5.104], [1.923, 5.552, 5.104], [7.673, 2.242, 7.425], [3.846, 2.228, 7.46], [5.802, 5.58, 7.484], [-0.018, 8.856, 7.459], [-0.001, 2.179, 7.464], [1.926, 5.531, 7.466], [-3.886, 8.886, 7.482], [-1.966, 5.562, 7.47], [3.848, 8.883, 7.481], [-1.924, 3.317, 8.161], [-1.943, 9.986, 8.198], [7.672, 0.026, 8.163], [5.768, 3.358, 8.24], [1.907, 3.313, 8.246], [-0.014, 6.618, 8.22], [3.858, 6.653, 8.265], [7.689, 6.713, 8.389], [5.739, 9.971, 8.372], [-1.897, 3.325, 10.474], [-1.933, 9.971, 10.533], [7.695, 0.129, 10.504], [5.804, 3.386, 10.589], [1.9, 3.291, 10.59], [0.016, 6.516, 10.564], [3.931, 6.607, 10.646], [-3.841, 6.752, 10.843], [5.708, 9.946, 10.808], [1.879, 7.838, 11.018], [5.704, 1.15, 11.33], [7.78, 4.459, 11.336], [-1.696, 7.808, 11.468], [1.934, 1.082, 11.434], [3.832, 4.316, 11.485], [9.553, 1.195, 11.495], [-0.035, 4.328, 11.483], [5.665, 7.76, 11.894], [1.664, 9.412, 12.908], [4.841, 1.609, 13.477], [2.923, 6.597, 13.35], [8.493, 4.043, 13.546], [-3.483, 8.452, 13.702], [2.362, 1.301, 13.726], [-0.62, 3.87, 13.803], [3.803, 3.791, 13.862], [9.139, 1.571, 13.854], [0.07, 1.617, 14.039], [-0.238, 8.226, 13.717], [5.379, 7.613, 14.455], [6.536, 3.033, 14.515], [1.595, 4.036, 14.636], [4.272, 9.71, 15.043], [5.227, 5.198, 15.002], [7.511, 5.788, 14.897], [6.894, 0.622, 14.95], [-1.311, 9.865, 15.074], [0.483, 6.299, 14.898], [-1.748, 5.588, 15.171], [0.712, 0.113, 15.887], [2.483, 8.265, 15.578], [2.073, 2.654, 16.494], [4.847, 2.318, 16.828], [-0.672, 2.519, 16.858], [-3.432, 7.424, 17.25], [3.039, 0.057, 17.315], [5.594, 5.849, 17.216], [8.23, 0.933, 16.841], [2.657, 5.681, 16.802], [-0.999, 5.545, 17.323], [0.093, 8.46, 17.194], [4.629, 8.781, 17.792], [7.867, 3.917, 17.563], [9.662, 1.364, 19.203], [6.736, 6.484, 19.683], [4.021, 1.34, 19.442], [0.928, 6.347, 19.199], [2.116, 9.09, 19.163], [5.317, 3.96, 19.178], [-3.062, 8.917, 19.826], [-0.933, 3.931, 19.446], [6.877, 1.687, 19.195], [3.73, 6.369, 19.25], [0.847, 0.783, 18.983], [-1.863, 6.498, 19.648], [5.976, 8.86, 21.26], [8.035, 4.206, 21.1], [-0.358, 9.006, 20.881], [2.017, 3.464, 19.29], [5.487, 2.354, 21.438], [2.32, 7.5, 21.259], [-0.16, 2.106, 21.271], [-3.198, 7.043, 21.922], [8.5, 0.624, 21.622], [4.625, 5.292, 21.604], [2.672, 1.25, 21.953], [-0.12, 5.464, 21.793], [6.81, 3.221, 23.537], [4.168, 7.97, 23.254], [1.09, 3.332, 23.453], [-1.235, 8.174, 23.476], [5.392, 0.776, 23.724], [2.493, 5.711, 23.328], [-0.256, 0.884, 23.716], [-2.227, 5.621, 24.095], [3.941, 3.204, 23.649], [1.438, 8.604, 23.508], [-1.913, 2.99, 23.245], [-3.774, 9.041, 23.692]]}}, {"contact_face": "(111)", "contact_strains_percent": [-5.9, -5.9], "area_angstrom2": 89.7, "formula": "Pt59Si102Y27", "electron_barrier_eV": 0.55, "hole_barrier_eV": 0.57, "interface_energy_J_per_m2": -1.05, "k_mesh": [4, 4, 1], "largest_force_eV_per_angstrom": 0.07, "relaxation_settled": true, "thickest_mixed_layer_angstrom": 3.7, "contact_atoms": 86, "contact_atoms_over_3.6_angstrom_from_the_semiconductors": 43, "structure_from_the_learned_potential": {"lattice_angstrom": [[-1.923, 9.993, 0.0], [-7.693, -6.662, 0.0], [-0.826, -2.289, 40.135]], "species": ["Y", "Y", "Y", "Y", "Pt", "Pt", "Pt", "Pt", "Y", "Y", "Y", "Si", "Pt", "Pt", "Pt", "Si", "Si", "Y", "Si", "Pt", "Pt", "Pt", "Si", "Pt", "Si", "Si", "Pt", "Pt", "Pt", "Si", "Si", "Si", "Si", "Pt", "Y", "Si", "Si", "Si", "Si", "Si", "Si", "Si", "Si", "Si", "Si", "Si", "Si", "Si", "Si", "Si", "Si", "Si", "Si", "Si", "Si", "Si", "Si", "Si", "Si", "Si", "Si", "Si", "Si", "Si", "Si", "Si", "Si", "Si", "Si", "Si", "Si", "Si", "Si", "Si", "Si", "Si", "Si", "Si", "Si", "Si", "Si", "Si", "Si", "Si", "Si", "Si", "Si", "Si", "Si", "Si", "Si", "Si", "Si", "Si", "Si", "Si", "Si", "Si", "Si", "Si", "Si", "Si", "Si", "Si", "Si", "Si", "Si", "Si", "Si", "Si", "Si", "Si", "Si", "Si", "Si", "Si", "Si", "Si", "Si", "Y", "Si", "Si", "Pt", "Pt", "Pt", "Pt", "Y", "Si", "Si", "Pt", "Pt", "Pt", "Pt", "Y", "Pt", "Si", "Si", "Pt", "Si", "Pt", "Pt", "Y", "Y", "Y", "Pt", "Pt", "Pt", "Pt", "Y", "Y", "Y", "Y", "Pt", "Pt", "Pt", "Pt", "Pt", "Pt", "Pt", "Pt", "Pt", "Pt", "Pt", "Pt", "Y", "Y", "Y", "Y", "Pt", "Pt", "Pt", "Pt", "Y", "Y", "Y", "Y", "Pt", "Pt", "Pt", "Pt", "Pt", "Pt", "Pt", "Pt", "Pt", "Pt", "Pt", "Pt"], "cartesian_positions_angstrom": [[-6.168, 3.31, -16.073], [-1.369, 1.727, -16.11], [-5.234, -1.943, -15.921], [-1.142, 5.268, -16.068], [-2.453, -0.893, -15.336], [-3.417, 3.406, -15.513], [-6.273, -4.577, -15.519], [-7.122, 0.593, -14.844], [-4.239, 6.239, -14.662], [-9.285, 2.432, -14.806], [-4.289, 0.999, -14.036], [-8.772, -0.247, -13.243], [-4.102, -1.893, -13.15], [-2.196, 4.366, -13.42], [-4.967, 3.746, -13.205], [-7.077, 4.835, -13.56], [-6.874, 2.229, -12.982], [-7.239, -3.028, -12.993], [-2.021, -0.708, -12.959], [-1.8, 1.636, -12.361], [-6.513, -0.2, -12.123], [-8.724, 3.79, -12.24], [-5.472, 5.991, -11.913], [-2.267, 7.948, -11.763], [-3.81, 2.445, -11.3], [-5.16, -1.808, -11.006], [-3.647, 0.017, -10.827], [-1.936, 4.034, -10.641], [-5.644, -4.104, -10.592], [-8.394, -0.522, -10.632], [-3.376, 6.121, -10.582], [-7.991, -4.483, -10.494], [-1.175, -0.135, -10.456], [-5.256, 4.038, -10.42], [-7.584, 2.322, -10.07], [-3.838, 0.017, -8.457], [-1.87, 3.394, -8.34], [-5.71, -3.361, -8.328], [-7.744, -0.053, -8.27], [-3.819, 6.649, -8.293], [-0.127, -0.001, -8.206], [-5.658, 3.421, -8.188], [-3.814, -2.187, -7.515], [-5.75, 1.11, -7.53], [-7.704, 4.437, -7.466], [-7.631, -2.26, -7.455], [-2.004, 1.172, -7.455], [-3.757, 4.485, -7.4], [-1.938, 7.757, -7.444], [-7.693, -2.221, -5.104], [-1.923, 7.773, -5.104], [-5.77, 1.11, -5.104], [-7.693, 4.442, -5.104], [-1.923, 1.11, -5.104], [-3.846, 4.442, -5.104], [-3.846, -2.221, -5.104], [-5.77, -1.11, -4.318], [-7.693, 2.221, -4.318], [-3.846, 2.221, -4.318], [-5.77, 5.552, -4.318], [-7.693, -4.442, -4.318], [-1.923, 5.552, -4.318], [-1.923, -1.11, -4.318], [-5.77, -1.11, -1.963], [-7.693, 2.221, -1.963], [-3.846, 2.221, -1.963], [-5.77, 5.552, -1.963], [-7.693, -4.442, -1.963], [-1.923, 5.552, -1.963], [-1.923, -1.11, -1.963], [-3.846, 0.0, -1.178], [-5.77, 3.331, -1.178], [-1.923, 3.331, -1.178], [-3.846, 6.662, -1.178], [-5.77, -3.331, -1.178], [-7.693, 0.0, -1.178], [-1.923, 9.993, -1.178], [-3.846, 0.0, 1.178], [-5.77, 3.331, 1.178], [-1.923, 3.331, 1.178], [-3.846, 6.662, 1.178], [-5.77, -3.331, 1.178], [-7.693, 0.0, 1.178], [-1.923, 9.993, 1.178], [-1.923, 1.11, 1.963], [-3.846, 4.442, 1.963], [-7.693, -2.221, 1.963], [-1.923, 7.773, 1.963], [-3.846, -2.221, 1.963], [-5.77, 1.11, 1.963], [-7.693, 4.442, 1.963], [-1.923, 1.11, 4.318], [-3.846, 4.442, 4.318], [-7.693, -2.221, 4.318], [-1.923, 7.773, 4.318], [-3.846, -2.221, 4.318], [-5.77, 1.11, 4.318], [-7.693, 4.442, 4.318], [-7.693, -4.442, 5.104], [-1.923, 5.552, 5.104], [-5.77, -1.11, 5.104], [-7.693, 2.221, 5.104], [-1.923, -1.11, 5.104], [-3.846, 2.221, 5.104], [-5.77, 5.552, 5.104], [-5.848, 5.481, 7.407], [-5.868, -1.191, 7.408], [-7.644, 2.195, 7.449], [-7.739, -4.449, 7.47], [-1.946, -1.131, 7.519], [-3.857, 2.223, 7.501], [-1.942, 5.621, 7.489], [-3.985, -0.098, 8.242], [-9.546, 3.293, 8.31], [-3.974, 6.607, 8.265], [-5.778, -3.356, 8.318], [-7.643, 0.002, 8.35], [-5.751, 3.329, 8.355], [-1.925, 3.456, 8.326], [-2.174, 1.131, 10.007], [-5.068, 6.089, 10.406], [-4.483, -0.55, 10.663], [-9.203, 3.39, 10.675], [-6.883, -0.185, 10.581], [-5.282, -2.832, 10.602], [-5.25, 3.589, 10.659], [-2.11, 7.062, 10.702], [-7.275, -4.136, 10.655], [-7.134, 2.138, 10.83], [-1.634, 3.747, 10.704], [-2.911, -2.074, 12.078], [-3.296, 0.712, 12.571], [-3.967, 5.334, 12.4], [-7.089, 4.843, 12.52], [-7.345, -2.938, 12.671], [-3.944, 2.988, 12.886], [-1.197, -0.516, 12.432], [-5.94, 1.764, 12.902], [-1.771, 4.702, 12.996], [-7.976, -0.191, 13.104], [-8.603, 2.503, 13.28], [-5.275, -1.21, 13.58], [-1.15, 1.849, 14.259], [-2.582, 7.3, 14.539], [-3.145, 4.191, 14.924], [-6.13, -3.792, 14.906], [-2.72, -0.885, 14.932], [-7.153, 1.039, 15.306], [-4.388, 1.623, 15.638], [-5.412, 6.211, 15.534], [-7.976, -1.702, 15.715], [-8.427, 3.376, 16.0], [-5.897, -0.179, 17.353], [-2.279, 3.253, 17.304], [-7.162, 4.834, 18.123], [-2.907, 8.394, 17.531], [-6.532, 2.271, 17.964], [-2.82, 5.818, 17.129], [-5.458, -2.701, 17.374], [-1.766, 0.757, 16.892], [-8.366, 0.482, 17.758], [-4.754, 4.048, 17.358], [-7.507, -4.252, 17.194], [-3.483, -1.037, 17.613], [-8.919, 3.065, 19.422], [-4.977, 6.468, 18.964], [-8.015, -2.007, 18.99], [-4.004, 1.541, 19.055], [-5.144, -1.318, 19.783], [-1.13, 1.86, 19.509], [-5.78, 3.713, 20.151], [-2.27, 6.89, 19.957], [-7.009, 0.767, 20.659], [-3.213, 4.436, 20.993], [-5.851, -4.084, 20.738], [-2.231, -0.875, 20.565], [-4.11, -2.359, 22.101], [-0.29, 1.006, 22.266], [-4.922, 2.7, 22.622], [-1.231, 5.846, 22.789], [-4.746, 0.128, 22.126], [-0.6, 3.585, 21.599], [-5.61, 5.156, 22.712], [-1.672, 8.398, 22.188], [-6.465, -1.712, 23.022], [-2.723, 1.714, 21.644], [-7.434, 3.396, 22.276], [-3.64, 6.84, 22.566]]}, "structure_relaxed_in_r2scan": {"lattice_angstrom": [[-1.923, 9.993, 0.0], [-7.693, -6.662, 0.0], [-0.688, -2.1, 40.345]], "species": ["Y", "Y", "Y", "Y", "Pt", "Pt", "Pt", "Pt", "Y", "Y", "Y", "Si", "Pt", "Pt", "Pt", "Si", "Si", "Y", "Si", "Pt", "Pt", "Pt", "Si", "Pt", "Si", "Si", "Pt", "Pt", "Pt", "Si", "Si", "Si", "Si", "Pt", "Y", "Si", "Si", "Si", "Si", "Si", "Si", "Si", "Si", "Si", "Si", "Si", "Si", "Si", "Si", "Si", "Si", "Si", "Si", "Si", "Si", "Si", "Si", "Si", "Si", "Si", "Si", "Si", "Si", "Si", "Si", "Si", "Si", "Si", "Si", "Si", "Si", "Si", "Si", "Si", "Si", "Si", "Si", "Si", "Si", "Si", "Si", "Si", "Si", "Si", "Si", "Si", "Si", "Si", "Si", "Si", "Si", "Si", "Si", "Si", "Si", "Si", "Si", "Si", "Si", "Si", "Si", "Si", "Si", "Si", "Si", "Si", "Si", "Si", "Si", "Si", "Si", "Si", "Si", "Si", "Si", "Si", "Si", "Si", "Si", "Y", "Si", "Si", "Pt", "Pt", "Pt", "Pt", "Y", "Si", "Si", "Pt", "Pt", "Pt", "Pt", "Y", "Pt", "Si", "Si", "Pt", "Si", "Pt", "Pt", "Y", "Y", "Y", "Pt", "Pt", "Pt", "Pt", "Y", "Y", "Y", "Y", "Pt", "Pt", "Pt", "Pt", "Pt", "Pt", "Pt", "Pt", "Pt", "Pt", "Pt", "Pt", "Y", "Y", "Y", "Y", "Pt", "Pt", "Pt", "Pt", "Y", "Y", "Y", "Y", "Pt", "Pt", "Pt", "Pt", "Pt", "Pt", "Pt", "Pt", "Pt", "Pt", "Pt", "Pt"], "cartesian_positions_angstrom": [[-6.067, 3.418, -16.188], [-1.408, 1.991, -15.822], [-4.977, -2.048, -15.945], [-0.902, 5.469, -16.037], [-2.366, -0.894, -15.222], [-3.426, 4.049, -15.897], [-6.192, -4.541, -15.481], [-7.056, 0.834, -14.663], [-3.849, 6.432, -13.899], [-9.158, 2.693, -14.641], [-4.252, 1.02, -14.092], [-8.59, -0.27, -13.136], [-4.168, -1.812, -13.107], [-2.011, 4.3, -13.57], [-4.841, 3.716, -13.378], [-6.95, 4.855, -13.546], [-6.7, 2.344, -12.6], [-7.066, -2.995, -12.981], [-2.037, -0.732, -12.85], [-1.662, 1.608, -12.647], [-6.397, -0.11, -12.022], [-8.59, 3.842, -12.073], [-5.576, 5.916, -11.716], [-2.209, 7.947, -11.738], [-3.592, 2.452, -11.371], [-5.096, -1.747, -10.93], [-3.482, 0.028, -10.832], [-1.933, 4.068, -10.7], [-5.687, -3.99, -10.477], [-8.322, -0.542, -10.587], [-3.354, 6.118, -10.659], [-8.027, -4.448, -10.578], [-1.016, -0.072, -10.411], [-5.452, 3.651, -10.648], [-7.768, 2.188, -9.829], [-3.83, 0.004, -8.453], [-1.932, 3.38, -8.394], [-5.749, -3.342, -8.222], [-7.738, -0.125, -8.208], [-3.864, 6.621, -8.344], [-0.158, -0.01, -8.113], [-5.664, 3.384, -8.299], [-3.824, -2.19, -7.498], [-5.746, 1.086, -7.537], [-7.692, 4.412, -7.478], [-7.709, -2.317, -7.434], [-2.041, 1.187, -7.446], [-3.796, 4.464, -7.423], [-1.976, 7.71, -7.435], [-7.693, -2.221, -5.104], [-1.923, 7.773, -5.104], [-5.77, 1.11, -5.104], [-7.693, 4.442, -5.104], [-1.923, 1.11, -5.104], [-3.846, 4.442, -5.104], [-3.846, -2.221, -5.104], [-5.77, -1.11, -4.318], [-7.693, 2.221, -4.318], [-3.846, 2.221, -4.318], [-5.77, 5.552, -4.318], [-7.693, -4.442, -4.318], [-1.923, 5.552, -4.318], [-1.923, -1.11, -4.318], [-5.77, -1.11, -1.963], [-7.693, 2.221, -1.963], [-3.846, 2.221, -1.963], [-5.77, 5.552, -1.963], [-7.693, -4.442, -1.963], [-1.923, 5.552, -1.963], [-1.923, -1.11, -1.963], [-3.846, 0.0, -1.178], [-5.77, 3.331, -1.178], [-1.923, 3.331, -1.178], [-3.846, 6.662, -1.178], [-5.77, -3.331, -1.178], [-7.693, 0.0, -1.178], [-1.923, 9.993, -1.178], [-3.846, 0.0, 1.178], [-5.77, 3.331, 1.178], [-1.923, 3.331, 1.178], [-3.846, 6.662, 1.178], [-5.77, -3.331, 1.178], [-7.693, 0.0, 1.178], [-1.923, 9.993, 1.178], [-1.923, 1.11, 1.963], [-3.846, 4.442, 1.963], [-7.693, -2.221, 1.963], [-1.923, 7.773, 1.963], [-3.846, -2.221, 1.963], [-5.77, 1.11, 1.963], [-7.693, 4.442, 1.963], [-1.923, 1.11, 4.318], [-3.846, 4.442, 4.318], [-7.693, -2.221, 4.318], [-1.923, 7.773, 4.318], [-3.846, -2.221, 4.318], [-5.77, 1.11, 4.318], [-7.693, 4.442, 4.318], [-7.693, -4.442, 5.104], [-1.923, 5.552, 5.104], [-5.77, -1.11, 5.104], [-7.693, 2.221, 5.104], [-1.923, -1.11, 5.104], [-3.846, 2.221, 5.104], [-5.77, 5.552, 5.104], [-5.888, 5.474, 7.392], [-5.872, -1.186, 7.397], [-7.667, 2.186, 7.448], [-7.721, -4.44, 7.466], [-1.96, -1.118, 7.518], [-3.857, 2.254, 7.51], [-1.956, 5.628, 7.48], [-4.002, -0.07, 8.222], [-9.551, 3.296, 8.325], [-4.018, 6.602, 8.219], [-5.78, -3.34, 8.315], [-7.647, -0.008, 8.348], [-5.786, 3.325, 8.347], [-1.89, 3.468, 8.316], [-2.192, 1.169, 10.009], [-5.115, 6.037, 10.341], [-4.569, -0.534, 10.597], [-9.207, 3.394, 10.693], [-6.98, -0.272, 10.614], [-5.274, -2.868, 10.608], [-5.418, 3.5, 10.672], [-2.175, 7.088, 10.537], [-7.226, -4.18, 10.758], [-7.229, 2.033, 10.919], [-1.472, 3.771, 10.671], [-2.926, -2.091, 11.976], [-3.347, 0.715, 12.477], [-3.934, 5.29, 12.209], [-7.098, 4.812, 12.714], [-7.335, -3.023, 12.828], [-3.997, 2.965, 12.787], [-1.245, -0.508, 12.415], [-6.018, 1.794, 13.008], [-1.725, 4.722, 12.886], [-7.989, -0.155, 13.18], [-8.673, 2.51, 13.356], [-5.304, -1.216, 13.41], [-1.173, 1.786, 14.238], [-2.749, 7.194, 14.263], [-3.282, 4.288, 14.728], [-6.238, -4.025, 15.209], [-2.816, -0.917, 14.741], [-7.156, 0.974, 15.459], [-4.47, 1.626, 15.625], [-5.525, 6.307, 15.618], [-7.878, -1.692, 15.745], [-8.742, 3.118, 16.22], [-5.788, -0.058, 17.741], [-2.165, 3.167, 16.791], [-6.989, 4.984, 17.684], [-2.972, 8.531, 18.208], [-6.405, 2.427, 17.753], [-2.682, 6.076, 16.86], [-5.964, -2.599, 17.892], [-1.949, 0.592, 16.8], [-8.33, 0.6, 18.112], [-4.508, 4.149, 17.289], [-7.639, -4.588, 17.635], [-3.6, -1.389, 17.236], [-8.506, 3.022, 19.741], [-4.736, 6.507, 18.988], [-8.756, -2.12, 18.929], [-3.906, 1.645, 19.216], [-4.53, -1.295, 19.89], [-1.039, 1.691, 19.971], [-5.727, 4.009, 19.87], [-2.149, 6.921, 20.478], [-6.871, 0.061, 20.791], [-3.503, 4.653, 21.581], [-5.952, -3.758, 20.585], [-1.993, -0.803, 21.061], [-4.039, -2.815, 22.398], [-0.178, 1.336, 22.653], [-5.294, 2.23, 21.798], [-1.042, 6.099, 23.162], [-4.39, -0.175, 22.556], [-0.71, 3.892, 21.572], [-4.982, 4.582, 23.75], [-1.305, 8.707, 22.438], [-6.396, -1.76, 23.281], [-2.699, 1.903, 22.096], [-7.192, 4.006, 22.227], [-3.427, 7.193, 22.998]]}}], "notes_on_the_results": {"notes": ["in all of its cells the two crystals have mixed, so the interface isn't abrupt: the barrier there is that of the mixed layer found, and not of the contact's own crystal and face, and the interface energy includes the heat of that reaction, as far as this thin cell and short search let it go", "the search could add or remove atoms at the chemical potentials given, as if from a reservoir, and the interface energy includes what that gained; had the two crystals been their only source, with pure elements left over, the same cells would give −0.32 J/m², or less if those elements reacted in turn"]}, "run_times": ["structure search with the learned potential PET-MAD, 3 runs (188 to 230 atoms): 591 to 1,201 s each on 16 vCPUs (AMD EPYC, Intel Xeon).", "r²SCAN relaxation in our DFT code, 2 runs (188 to 230 atoms): 325 to 1,132 s each on 16 vCPUs (AMD EPYC, Intel Xeon).", "r²SCAN single point in our DFT code (230 atoms): 610 s on 60 vCPUs (AMD EPYC).", "r²SCAN single point in our DFT code (188 atoms): 194 s on 60 vCPUs (Intel Xeon)."]}